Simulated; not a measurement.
{"title": "Selective deposition: binding and first reactions of FC₆H₄NH₂ [4-fluoroaniline] on bare Mo(110)", "notation": "A star marks what is bound to the surface.", "series": [{"series": "Selective deposition: FC₆H₄NH₂ [4-fluoroaniline] on each surface", "what_changes": "the surface"}, {"series": "Selective deposition: each inhibitor on bare Mo(110)", "what_changes": "the inhibitor"}], "method": {"slab": "The slab was cut from the bulk crystal, with 4 atomic layers. The lowest 2 are held at the bulk's places. For this record DFT relaxed all but the 32 held atoms of the slab's 64 (Mo₆₄), in a periodic cell of 10.89 by 10.89 Å at 109° (1.12 nm²) that is 27.5 Å high.", "dft": "Plane-wave PAW DFT, with a cutoff of 570 eV (around which the plane waves fade out), a 3×3 mesh of k-points centred on Γ, Gaussian smearing of 0.2 eV and a dipole correction. Each gas is one molecule in a box, at the same cutoff. Structures were converged on r²SCAN+rVV10's own forces, to 0.03 eV/Å unless a doubt says otherwise, by our optimiser, in which a learned potential only chooses the next point. Each energy is then a single point with a search for lower electronic states, magnetic ones included. The values in optB88-vdW, rev-vdW-DF2 and RPBE are such single points on r²SCAN+rVV10's structures, and not those methods' own minima or saddles. RPBE has no dispersion term, so can put a state that dispersion binds, as it does a large adsorbed molecule, far too high.", "search_for_poses": "Poses of the whole molecule were proposed by the learned potential PET-MAD-S 1.6.0 and another learned potential, from 240 starts and by brief heating. DFT relaxed 6 of the lowest. The bound state is the lowest that stayed whole, of those and of the reactions' own starts, and a lower one may exist.", "search_for_reactions": "The sorts of reaction were chosen by rule, from the molecule's groups and the face's sites. Each was searched with the potential PET-MAD (PET-MAD-S 1.6, learned from r²SCAN without spin), with D3(BJ) added, from many docked starts at a few sites of each kind and from the lowest poses, by climbing from half-made bonds and by driving them. DFT followed the likeliest paths of the likeliest sorts, going by their tops and by how firmly their products are held. A product is its own path's, and a lower one may lie at another site. A saddle has a negative curvature in DFT, and was followed down on both sides. No barrier was searched for between the gas, the bound state and a path's own start. A lower path, or another reaction altogether, may exist.", "warnings": "The optimiser's points go through the program's interface for dynamics, which can warn of a trajectory's energy whenever the search jumps to an unrelated structure. A real change of electronic state at a given structure shows against its single point, and is then listed as a doubt.", "states": "All of these are r²SCAN+rVV10's, unless a key names another method. An atom's number is its place in the cell, and a bonded neighbour is any atom within about 1.3 times the sum of the covalent radii, which at a saddle can be a mere contact. Energies count from the surface before the step, with any arriving gas far away. An imaginary wavenumber is from DFT's curvature along a direction that the optimiser's model gave, so its size is a lower limit. Where a molecule has no bound empty level, its LUMO is a state of its box. A d band's centre is taken from 10 eV below the Fermi level to 5 eV above. The dipole is the whole cell's, and is positive where its positive end is on top. Lists of vibrations hold the other atoms still, and so can give a smaller imaginary one. Positions are those of the molecule and the atoms that hold it, with the vacuum along +z."}, "known_errors": ["This method's transition states missed our check against measurements: r²SCAN+rVV10 put 18 of 19, mostly of small molecules on silicon and metals, lower against the gas than experiments do, and was off by 0.38 eV on average (76% of their mean size, or 3.7 decades in a rate at 250 °C), and rev-vdW-DF2 by 0.30 eV (59%). A second check judged r²SCAN+rVV10's mean errors by pass marks that we fixed beforehand. Its measurements are mostly of small molecules, and its desorptions mostly of weakly bound ones, near 200 K. The 55 free-energy barriers to desorption from metals were 22% off, mostly too high, which passes, but is no better than guessing one value for all (rev-vdW-DF2 was 30% off, mostly too low, and misses). Without Au and Ag r²SCAN+rVV10's error is 32%, which would miss. The 31 on bare oxides and graphite were 18% off, which passes (rev-vdW-DF2 was 29% off, and misses). The 20 prefactors of desorption were 1.5 decades off, mostly too high, which only just passes, but is no better than guessing one value for all. The 16 free-energy barriers to a first reaction on metals were 26% off, mostly too low, which misses (rev-vdW-DF2 was 26% off, mostly too low, and misses). The 14 free-energy barriers to a layer's decomposition on metals were 51% off, mostly too high, which misses, and is no better than guessing one value for all (rev-vdW-DF2 was 50% off, and misses). The worst was four times too high, in a perfect layer that left its fragments no free site, and 3 more layers gave no value. The 10 chances that a precursor reacts at a collision were 4.2 decades off, too high in 8, which misses, and is no better than guessing one value for all (rev-vdW-DF2 was 4.0 decades off, too high in 8, and misses). About half of those references are our estimates from the dose that saturates a face, whereas the calculation is for its best site. The 12 chances that H₂ or CH₄ reacts at a collision with a metal were 1.6 decades off, too high in 12, which passes (rev-vdW-DF2 was 1.0 decades off, too high in 10, and passes). The 43 full layers' densities were 27% off, which misses. On metals the outcome was right for 42 of 43 molecules that react on heating, and 18 of 27 that leave whole, which misses. Another 5 of its slowest cases hadn't ended. No rate was checked for a precursor of Mo, Ru or Hf, on a native oxide, or for any precursor on a layer.", "In r²SCAN+rVV10, 39 bound states moved by 0.02 eV on average (1% of the binding), and by 0.2 eV at most. The tops of 34 fastest reactions moved by 0.11 eV (11% of the barrier): four were lower by 0.1 to 0.5 eV, and three were higher, the worst by 0.8 and 1.2 eV. Once a slower reaction's top fell by 0.5 eV, which made it the fastest. Both searches share their potentials and their rules for sites, so they can miss the same path.", "Outside the rates, energies are electronic ones, extrapolated to no smearing, with no zero-point, thermal or entropy terms and no spin–orbit coupling. They hold for this slab and coverage, and the slab's size wasn't varied for this case.", "The face is one ideal slab, without steps, defects or impurities other than any that its description names, and it carries one such molecule in each cell.", "These are calculated steps on ideal slabs, and no forecast of whether or where a film grows, even where the methods agree. A rule that we built on such steps called 22 of 50 published cases of selective deposition rightly (44%), where always saying “no selectivity” gets 25."], "binding": {"value": {"quantity": "adsorption energy, which is negative where it binds. With its sign turned it's the barrier to desorption, if none lies in the way of adsorption", "eV": {"r²SCAN+rVV10": -3.29, "optB88-vdW": -2.78, "rev-vdW-DF2": -2.98, "RPBE": -1.08}, "agreement": "The slab's 3 methods with dispersion agree on the sign, and span 0.51 eV, or 16% of r²SCAN+rVV10's value. RPBE, without dispersion, has the same sign as r²SCAN+rVV10."}, "relaxed_poses_above_the_lowest_in_r²SCAN+rVV10_eV": "0.00, 0.00, 0.05, 0.31, 0.35, 0.83. These are the relaxations' own energies, before any search for a lower magnetic state.", "held_by": "8 bonds between its C and the face's Mo and 1 bond between its N and the face's Mo", "shortest_distances_Å": {"its C to the face's Mo": 2.16, "its N to the face's Mo": 2.3}, "its_most_stretched_bond": "C–C, by 6%", "states": {"the surface alone": {"bonded_neighbours_Å": {"Mo53": "10 Mo at 2.65 to 3.14", "Mo54": "10 Mo at 2.65 to 3.14"}, "bader_charges_e": {"Mo53": -0.07, "Mo54": -0.07}, "work_function_eV": 4.74, "d_band_centres_from_the_fermi_level_eV": {"Mo53": -0.34, "Mo54": -0.34}, "dipole_e_Å": 0.08}, "the free molecule": {"bonded_neighbours_Å": {"C67": "H75 1.08, C68 1.39, C66 1.40", "C69": "F70 1.35, C71 1.38, C68 1.38", "F70": "C69 1.35"}, "bader_charges_e": {"C67": -0.01, "C69": 0.51, "F70": -0.69}, "homo_lumo_gap_eV": {"r²SCAN+rVV10": 3.95}}, "the bound molecule": {"bonded_neighbours_Å": {"Mo53": "C67 2.19, C68 2.51, 10 Mo at 2.70 to 3.21", "Mo54": "C69 2.16, C68 2.51, 10 Mo at 2.72 to 3.15", "C67": "H75 1.09, C66 1.45, C68 1.46, Mo53 2.19", "C69": "F70 1.39, C68 1.45, C71 1.47, Mo54 2.16", "F70": "C69 1.39"}, "bader_charges_e": {"Mo53": 0.29, "Mo54": 0.3, "C67": -0.19, "C69": 0.36, "F70": -0.67, "sum over the atoms from the gas": -1.14}, "work_function_eV": 3.84, "dipole_e_Å": 0.61}}, "vibrations": {"method": "r²SCAN+rVV10, harmonic, with imaginary wavenumbers written as negative", "moving_atoms": "C6H6FN", "zero_point_energy_less_the_reactants_eV": -0.08, "wavenumbers_per_cm": [3548, 3456, 3138, 3127, 3105, 2917, 1612, 1441, 1399, 1362, 1310, 1290, 1213, 1174, 1096, 1081, 1044, 989, 961, 914, 873, 856, 764, 719, 686, 651, 609, 565, 530, 525, 495, 434, 419, 411, 341, 268, 249, 240, 176, 129, 114, 84]}, "positions_Å": "Mo49 3.61 5.16 12.65; Mo50 2.65 7.71 12.60; Mo52 4.57 2.57 12.69; Mo53 6.41 5.12 12.70; Mo54 5.46 7.69 12.66; N65 4.68 3.09 14.94; C66 4.80 4.51 14.79; C67 6.13 5.09 14.87; C68 6.22 6.54 14.76; C69 5.05 7.38 14.75; F70 5.04 8.43 15.67; C71 3.75 6.72 14.56; C72 3.62 5.29 14.85; H73 3.83 2.81 15.42; H74 5.48 2.66 15.39; H75 6.90 4.56 15.42; H76 7.12 6.99 15.18; H77 2.90 7.34 14.88; H78 2.72 4.90 15.31"}, "reactions": [{"sort": "scission of its N–H bond", "equation": "FC₆H₄NH₂ → C₆H₅FN* + H*, by N–H scission", "reacting_bonds": {"where_the_path's_search_began": "over one Mo atom", "bonds_to_break": ["N65–H73"], "pairs_that_the_search_drew_together": ["H73–Mo49", "N65–Mo49"]}, "outcome": "One saddle was found on the path. The product has a lower form, which a learned potential found and DFT relaxed, and the way to it wasn't calculated. The reaction energy is that form's.", "values": [{"quantity": "barrier, from the bound molecule to the highest saddle", "eV": {"r²SCAN+rVV10": 0.9, "optB88-vdW": 0.92, "rev-vdW-DF2": 0.89, "RPBE": 0.86}, "agreement": "The slab's 3 methods with dispersion span 0.03 eV, or 3% of r²SCAN+rVV10's value."}, {"quantity": "energy of the highest saddle, from the reactants apart", "eV": {"r²SCAN+rVV10": -2.38, "optB88-vdW": -1.85, "rev-vdW-DF2": -2.09, "RPBE": -0.21}, "agreement": "The slab's 3 methods with dispersion agree on the sign, and span 0.53 eV, or 22% of r²SCAN+rVV10's value. RPBE, without dispersion, has the same sign as r²SCAN+rVV10."}, {"quantity": "reaction energy with all the products on the surface, from the reactants apart", "eV": {"r²SCAN+rVV10": -3.88, "optB88-vdW": -3.21, "rev-vdW-DF2": -3.43, "RPBE": -1.34}, "agreement": "The slab's 3 methods with dispersion agree on the sign, and span 0.67 eV, or 17% of r²SCAN+rVV10's value. RPBE, without dispersion, has the same sign as r²SCAN+rVV10."}], "states": [{"state": "the path's start", "is": "a minimum", "energy_eV": -3.23, "lengths_Å": {"N65–H73": 1.01, "H73–Mo49": 2.81, "N65–Mo49": 2.28}, "bonded_neighbours_Å": {"Mo49": "N65 2.28, C66 2.64, 10 Mo at 2.69 to 3.18", "N65": "H73 1.01, H74 1.01, C66 1.42, Mo49 2.28", "H73": "N65 1.01"}, "bader_charges_e": {"Mo49": 0.21, "N65": -1.19, "H73": 0.42, "sum over the atoms from the gas": -1.09}, "work_function_eV": 3.83, "dipole_e_Å": 0.62, "other_bonds_since_the_reactants": "Mo49–C66, Mo52–C67, Mo52–C68, Mo53–C71, Mo53–C72, Mo56–C68, Mo56–C69 and Mo56–C71 formed"}, {"state": "the saddle", "is": "a saddle", "energy_eV": -2.38, "lengths_Å": {"N65–H73": 1.41, "H73–Mo49": 1.95, "N65–Mo49": 2.31}, "imaginary_wavenumber_per_cm": 1376, "bonded_neighbours_Å": {"Mo49": "H73 1.95, N65 2.31, C66 2.57, 10 Mo at 2.68 to 3.18", "N65": "H74 1.02, C66 1.37, Mo49 2.31", "H73": "Mo49 1.95"}, "bader_charges_e": {"Mo49": 0.26, "N65": -1.17, "H73": -0.01, "sum over the atoms from the gas": -1.36}, "work_function_eV": 4.29, "dipole_e_Å": 0.33, "other_bonds_since_the_reactants": "Mo49–C66, Mo52–C67, Mo52–C68, Mo53–C71, Mo53–C72, Mo56–C68, Mo56–C69 and Mo56–C71 formed"}, {"state": "the path's end", "is": "a minimum", "energy_eV": -3.36, "lengths_Å": {"N65–H73": 2.51, "H73–Mo49": 2.21, "N65–Mo49": 2.13}, "bonded_neighbours_Å": {"Mo49": "N65 2.13, C66 2.53, 10 Mo at 2.66 to 3.26", "N65": "H74 1.02, C66 1.37, Mo49 2.13", "H73": "Mo61 1.88, Mo64 1.91"}, "bader_charges_e": {"Mo49": 0.45, "N65": -1.16, "H73": -0.46, "sum over the atoms from the gas": -1.83}, "work_function_eV": 4.38, "dipole_e_Å": 0.28, "other_bonds_since_the_reactants": "Mo49–C66, Mo52–C67, Mo52–C68, Mo53–C71, Mo53–C72, Mo56–C68, Mo56–C69, Mo56–C71 and 2 more formed"}, {"state": "the settled product", "bonded_neighbours_Å": {"Mo49": "C66 2.18, C67 2.49, N65 2.23, 10 Mo at 2.65 to 3.22", "N65": "H74 1.02, C66 1.40, Mo50 2.21, Mo49 2.23", "H73": "Mo64 1.94, Mo60 2.03, Mo61 2.04"}, "bader_charges_e": {"Mo49": 0.34, "N65": -1.24, "H73": -0.51}, "work_function_eV": 3.92, "dipole_e_Å": 0.55}], "vibrations_at_its_top": {"method": "r²SCAN+rVV10, harmonic, with imaginary wavenumbers written as negative", "moving_atoms": "C6H6FN", "zero_point_energy_less_the_reactants_eV": -0.29, "wavenumbers_per_cm": [3468, 3153, 3135, 3095, 3023, 1435, 1394, 1368, 1303, 1298, 1273, 1248, 1225, 1152, 1094, 1071, 1007, 968, 880, 864, 791, 753, 736, 707, 691, 654, 626, 571, 542, 480, 432, 422, 400, 342, 270, 264, 246, 163, 124, 122, 83, -1377]}, "positions_Å": {"the saddle": "Mo49 3.59 5.15 12.68; Mo52 4.54 2.53 12.62; Mo53 6.35 5.13 12.67; Mo56 7.29 2.56 12.69; N65 3.48 4.91 14.98; C66 4.65 4.21 14.83; C67 4.54 2.78 14.83; C68 5.74 1.98 14.65; C69 7.07 2.59 14.81; F70 7.92 1.96 15.68; C71 7.14 4.04 14.76; C72 5.95 4.87 14.86; H73 2.41 4.57 14.13; H74 3.60 5.89 15.22; H75 3.68 2.34 15.31; H76 5.70 0.94 15.01; H77 8.06 4.46 15.16; H78 6.03 5.82 15.36", "the settled product": "Mo49 3.55 5.11 12.60; Mo50 2.69 7.70 12.71; Mo52 4.53 2.61 12.73; Mo53 6.42 5.19 12.65; Mo54 5.45 7.71 12.59; Mo56 7.32 2.55 12.61; Mo60 -0.91 2.59 12.59; Mo61 0.80 5.12 12.57; Mo64 1.82 2.51 12.58; N65 2.96 6.31 14.40; C66 4.03 5.45 14.70; C67 3.80 4.03 14.82; C68 4.89 3.09 14.92; C69 6.18 3.69 14.72; F70 7.24 2.83 15.01; C71 6.48 5.07 14.87; C72 5.39 5.99 14.64; H73 0.56 3.45 13.70; H74 2.11 6.03 14.88; H75 2.82 3.70 15.16; H76 4.82 2.22 15.56; H77 7.39 5.38 15.38; H78 5.50 7.02 15.00"}}, {"sort": "scission of one of its C–H bonds", "equation": "FC₆H₄NH₂ → C₆H₅FN* + H*, by C–H scission", "reacting_bonds": {"where_the_path's_search_began": "at a C bonded to two C and one H, over one Mo atom", "bonds_to_break": ["C68–H76"], "pairs_that_the_search_drew_together": ["H76–Mo51", "C68–Mo51"]}, "outcome": "One saddle was found on the path.", "values": [{"quantity": "barrier, from the bound molecule to the highest saddle", "eV": {"r²SCAN+rVV10": 0.93, "optB88-vdW": 0.9, "rev-vdW-DF2": 0.86, "RPBE": 0.91}, "agreement": "The slab's 3 methods with dispersion span 0.07 eV, or 8% of r²SCAN+rVV10's value."}, {"quantity": "energy of the highest saddle, from the reactants apart", "eV": {"r²SCAN+rVV10": -2.35, "optB88-vdW": -1.87, "rev-vdW-DF2": -2.12, "RPBE": -0.16}, "agreement": "The slab's 3 methods with dispersion agree on the sign, and span 0.48 eV, or 20% of r²SCAN+rVV10's value. RPBE, without dispersion, has the same sign as r²SCAN+rVV10."}, {"quantity": "reaction energy with all the products on the surface, from the reactants apart", "eV": {"r²SCAN+rVV10": -3.36, "optB88-vdW": -2.81, "rev-vdW-DF2": -3.03, "RPBE": -1.06}, "agreement": "The slab's 3 methods with dispersion agree on the sign, and span 0.55 eV, or 16% of r²SCAN+rVV10's value. RPBE, without dispersion, has the same sign as r²SCAN+rVV10."}], "states": [{"state": "the saddle", "is": "a saddle", "energy_eV": -2.35, "lengths_Å": {"C68–H76": 1.64, "H76–Mo51": 1.81, "C68–Mo51": 2.16}, "imaginary_wavenumber_per_cm": 1167, "bonded_neighbours_Å": {"Mo51": "H76 1.81, C68 2.16, 10 Mo at 2.58 to 3.24", "C68": "C67 1.47, C69 1.47, Mo51 2.16, Mo50 2.35, Mo55 2.60", "H76": "Mo51 1.81"}, "bader_charges_e": {"Mo51": 0.3, "C68": -0.41, "H76": -0.14, "sum over the atoms from the gas": -1.38}, "work_function_eV": 3.9, "dipole_e_Å": 0.57, "other_bonds_since_the_reactants": "Mo49–N65, Mo50–C66, Mo50–C67, Mo50–C68, Mo54–C71, Mo54–C72, Mo55–C68, Mo55–C69 and 1 more formed"}, {"state": "the path's end", "is": "a minimum", "energy_eV": -3.36, "lengths_Å": {"C68–H76": 2.68, "H76–Mo51": 2.01, "C68–Mo51": 2.14}, "bonded_neighbours_Å": {"Mo51": "H76 2.01, C68 2.14, 10 Mo at 2.64 to 3.28", "C68": "C69 1.46, C67 1.48, Mo51 2.14, Mo55 2.44, Mo50 2.44", "H76": "Mo63 1.90, Mo51 2.01, Mo62 2.05"}, "bader_charges_e": {"Mo51": 0.46, "C68": -0.48, "H76": -0.48, "sum over the atoms from the gas": -1.78}, "work_function_eV": 3.91, "dipole_e_Å": 0.57, "other_bonds_since_the_reactants": "Mo49–N65, Mo50–C66, Mo50–C67, Mo50–C68, Mo54–C71, Mo54–C72, Mo55–C68, Mo55–C69 and 3 more formed"}]}], "rates": {"about": "Rates are by transition-state theory, from each named method's energies on r²SCAN+rVV10's structures, with a value for each temperature. The spread is the range of the methods' logarithms. rev-vdW-DF2 and optB88-vdW are close kin, so their agreement shows little. Gases are ideal, with their translation, rigid rotation, symmetry number and spin. Calculated vibrations are r²SCAN+rVV10's harmonic ones, of the whole molecule and of the surface's light atoms that it engages. A small imaginary one counts as real, and any under 50 cm⁻¹ is raised to that. Estimated vibrations come from a rule of ours, which turns a gas's rigid motions into soft vibrations and is fitted to calculated ones, so their prefactors are only typical ones. On 919 calculated states, most of them outside that fit, it misses the free energy's thermal part by 12% on average (about 13-fold in a rate at 280 °C), and by far more with bulky ligands, so it's shifted to match a like calculated state where there is one. Every site is taken to cover 0.2 nm², to match the calculated one, to ignore its neighbours and to trap each molecule that strikes it while it's empty. Desorption follows from that by detailed balance. “At once” marks a constant over kT/h, about 10¹³ s⁻¹, where this theory fails and no spread is given. A reaction's rate is how fast an unreacted site is converted for good, if that were its only reaction. A product can fall back until its by-product leaves, or until a further step uses it up, which is assumed to take a second. Only the time that a site spends unreacted is counted, so a rate can exceed that step's. An H atom that splits off an arriving molecule on a metal is assumed not to return. The rate includes the wait for a molecule, so it can't exceed the collisions, and methods that all reach that limit may still differ on the barrier. Tunnelling, other conformers and a weakly bound molecule's free gliding are left out, so the spread isn't the whole error. These are single steps on an ideal face, and not rates of growth.", "celsius": [150, 250, 350, 450], "gas_pressure_Pa": 10, "log10_collisions_with_a_site_per_second": [4.4, 4.3, 4.3, 4.3], "the_whole_molecule": {"vibrations": "calculated", "entropy_of_adsorption_J_per_mol_K_at_250_C_and_1_bar": -212, "desorption": {"log10_prefactor_per_second_at_250_C": 19.2, "arrhenius_activation_energy_eV_at_250_C": {"r²SCAN+rVV10": 3.3, "rev-vdW-DF2": 3.0, "optB88-vdW": 2.79}, "log10_rate_constant_per_second": {"r²SCAN+rVV10": [-20.1, -12.6, -7.5, -3.9], "rev-vdW-DF2": [-16.5, -9.7, -5.0, -1.7], "optB88-vdW": [-14.1, -7.7, -3.4, -0.3], "spread": [6.0, 4.9, 4.1, 3.6]}}, "log10_share_of_sites_taken_if_it_did_not_react": {"r²SCAN+rVV10": [0.0, 0.0, 0.0, 0.0], "rev-vdW-DF2": [0.0, 0.0, 0.0, 0.0], "optB88-vdW": [0.0, 0.0, 0.0, 0.0], "spread": [0.0, 0.0, 0.0, 0.0]}}, "reactions": [{"equation": "FC₆H₄NH₂ → C₆H₅FN* + H*, by N–H scission", "vibrations": "calculated", "over_its_transition_state_from_the_bound_molecule": {"log10_prefactor_per_second_at_250_C": 13.4, "arrhenius_activation_energy_eV_at_250_C": {"r²SCAN+rVV10": 0.73, "rev-vdW-DF2": 0.72, "optB88-vdW": 0.75}, "log10_rate_constant_per_second": {"r²SCAN+rVV10": [4.7, 6.4, 7.5, 8.3], "rev-vdW-DF2": [4.8, 6.5, 7.6, 8.4], "optB88-vdW": [4.5, 6.2, 7.3, 8.2], "spread": [0.3, 0.3, 0.3, 0.2]}}, "log10_reverse_rate_constant_per_second": {"r²SCAN+rVV10": [-4.1, -0.7, 1.6, 3.2], "rev-vdW-DF2": [-2.2, 0.8, 2.9, 4.3], "optB88-vdW": [-2.4, 0.6, 2.7, 4.2], "spread": [1.9, 1.5, 1.3, 1.1]}, "log10_chance_that_a_colliding_molecule_reacts_before_it_leaves": {"r²SCAN+rVV10": [0.0, 0.0, 0.0, 0.0], "rev-vdW-DF2": [0.0, 0.0, 0.0, 0.0], "optB88-vdW": [0.0, 0.0, 0.0, 0.0], "spread": [0.0, 0.0, 0.0, 0.0]}, "log10_rate_per_site_per_second_if_it_were_the_only_reaction": {"r²SCAN+rVV10": [4.2, 4.3, 4.3, 4.3], "rev-vdW-DF2": [4.3, 4.3, 4.3, 4.3], "optB88-vdW": [4.1, 4.3, 4.3, 4.3], "spread": [0.2, 0.0, 0.0, 0.0]}}, {"equation": "FC₆H₄NH₂ → C₆H₅FN* + H*, by C–H scission", "note": "By r²SCAN+rVV10 at 150 °C its H could return within a second, so its rate holds only if that H is carried off.", "vibrations": "calculated and estimated", "over_its_transition_state_from_the_bound_molecule": {"log10_prefactor_per_second_at_250_C": 13.4, "log10_rate_constant_per_second": {"r²SCAN+rVV10": [3.8, 5.7, 6.9, 7.8], "rev-vdW-DF2": [4.7, 6.4, 7.5, 8.3], "optB88-vdW": [4.2, 6.0, 7.2, 8.0], "spread": [0.9, 0.7, 0.6, 0.5]}}, "log10_rate_per_site_per_second_if_it_were_the_only_reaction": {"r²SCAN+rVV10": [3.7, 4.3, 4.3, 4.3], "rev-vdW-DF2": [4.2, 4.3, 4.3, 4.3], "optB88-vdW": [4.0, 4.3, 4.3, 4.3], "spread": [0.5, 0.0, 0.0, 0.0]}}]}, "run_times": ["placing of the adsorbate's starts, by geometry alone: 4 s on 4 vCPUs (AMD EPYC).", "relaxations with a learned potential, and not DFT, 2 runs (78 atoms): 3 to 28 s each on one shared H100.", "anneals by molecular dynamics, and relaxations with a learned potential, and not DFT, 3 runs (78 atoms): 34 to 94 s each on one shared H100.", "search for poses with the learned potential PET-MAD-S 1.6.0 and D3 (78 atoms): 1,009 s on 16 vCPUs (AMD EPYC).", "r²SCAN+rVV10 relaxation, with the learned potential PET-MAD choosing the steps, 8 runs (64 to 78 atoms): 138 to 849 s each on 16 vCPUs (AMD EPYC, Intel Xeon).", "r²SCAN+rVV10 single point, with a search for lower electronic states, 9 runs (64 to 78 atoms): 718 to 2,555 s each on 16 vCPUs (AMD EPYC, Intel Xeon).", "r²SCAN+rVV10 relaxation of a molecule in the DFT code, with the learned potential PET-MAD choosing the steps (14 atoms): 34 s on 8 vCPUs (AMD EPYC).", "r²SCAN+rVV10 single point of a molecule in the DFT code, with a search for lower electronic states (14 atoms): 46 s on 8 vCPUs (AMD EPYC).", "search for the step's paths with the learned potential PET-MAD and D3(BJ), 2 runs (78 atoms): 1,059 to 1,509 s each on 16 vCPUs (AMD EPYC).", "r²SCAN+rVV10 search for saddles and their ends in the DFT code, with the learned potential PET-MAD choosing the steps, 2 runs (78 atoms): 3,790 to 5,273 s each on 32 vCPUs (Intel Xeon).", "rev-vdW-DF2 single point, with a search for lower electronic states, 3 runs (64 to 78 atoms): 488 to 790 s each on 16 vCPUs (AMD EPYC, Intel Xeon).", "optB88-vdW single point, with a search for lower electronic states, 3 runs (64 to 78 atoms): 343 to 761 s each on 16 vCPUs (AMD EPYC, Intel Xeon).", "RPBE single point, with a search for lower electronic states, 3 runs (64 to 78 atoms): 348 to 469 s each on 16 vCPUs (AMD EPYC).", "rev-vdW-DF2 single point of a molecule in the DFT code, with a search for lower electronic states (14 atoms): 40 s on 8 vCPUs (Intel Xeon).", "optB88-vdW single point of a molecule in the DFT code, with a search for lower electronic states (14 atoms): 45 s on 8 vCPUs (Intel Xeon).", "RPBE single point of a molecule in the DFT code, with a search for lower electronic states (14 atoms): 59 s on 8 vCPUs (Intel Xeon).", "rev-vdW-DF2 single points on 3 structures in the DFT code, with a search for lower electronic states, 2 runs (78 atoms): 2,436 to 4,918 s each on 16 vCPUs (Intel Xeon).", "optB88-vdW single points on 3 structures in the DFT code, with a search for lower electronic states, 2 runs (78 atoms): 1,167 to 2,671 s each on 16 vCPUs (AMD EPYC, Intel Xeon).", "RPBE single points on 3 structures in the DFT code, with a search for lower electronic states, 2 runs (78 atoms): 1,093 to 2,476 s each on 16 vCPUs (AMD EPYC, Intel Xeon).", "r²SCAN+rVV10 force constants by finite differences in the DFT code, 6 runs (64 to 78 atoms): 342 to 8,179 s each on 16 vCPUs (AMD EPYC, Intel Xeon).", "r²SCAN+rVV10 force constants by finite differences in the DFT code (14 atoms): 1,684 s on 8 vCPUs (Intel Xeon)."]}